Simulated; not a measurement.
{"formula": "Zn2TiO4", "space_group": "P4_322", "property": "point defect", "of": {"defect": "Al on Zn's site", "site": ["Zn", "4a", 0, 0.2432, 0]}, "method": {"name": "r²SCAN supercell at one k-point, searched from several starting structures in PBEsol, corrected for its size, and set against HSE06's band edges", "program": "VASP 6.6.1, with our DFT code for the band edges and the permittivity, and pydefect 0.10.1 for the correction", "known_error": "Twenty donors' levels were 0.15 eV from measured ones on average, but the seven deeper than 0.1 eV were 0.4 off and the worst 1.4; formation energies were 0.5 eV off for Schottky and Frenkel pairs, nearly all in halides, and a like calculation of neutral oxygen vacancies was 0.8 eV off."}, "notes": ["Charges from +1 to −1 were calculated, in a supercell of 112 atoms whose images lie 11.9 Å apart. There, at one mean-value k-point, away from Γ, VASP relaxed eleven defect structures with PBEsol, and then, with r²SCAN, the best at each charge that the defect held. A relaxation stops, often at its first step in the second functional, once it is predicted to gain under 4 meV more in the first or 8 meV in the second, and that gain is counted. One that runs out of steps may have up to 50 meV left. The size correction (after Kumagai and Oba) uses a static permittivity of 20 to 27 by axis. Of two sites it is on the one that is lowest at a charge of +1, by 0.59 eV in PBEsol. Its other charges were started only there, and on another site its levels may differ.", "Only the nearest neighbours are listed, so longer bonds may be left out. In such a compound of Ti, HSE06's gap may be too wide as well as too narrow, and the levels' depths err with it. The edges' error also passes into the formation energies of charged states, and of those with a shallow or localised carrier.", "The remaining notes are on the crystal's structure and ground state.", "The gap in r²SCAN is typically 20 to 30% too narrow, by our tests."], "caution": "Some of these results are doubtful; see the notes after them.", "structure": {"cell": {"a": 5.999, "c": 8.38}, "sites": [["Zn", "4a", 0, 0.2432, 0], ["Zn", "4c", 0.2534, 0.2534, 0.625], ["Ti", "4b", 0.5, 0.2376, 0], ["O", "8d", 0.0244, 0.2646, 0.2503], ["O", "8d", 0.265, 0.4844, 0.0168]], "relaxed_in": "r²SCAN", "starting_structure": "a measured one from the Crystallography Open Database"}, "values": {"host_band_gap_eV": 4.16, "stable_charges": [1, 0], "further_charges_may_be_stable": true, "transition_levels": [{"charges": "+1/0", "above_valence_band_eV": 3.54, "below_conduction_band_eV": 0.62, "kind": "electron localised at the defect"}], "formation_energy_with_fermi_level_at_valence_band_top_eV": {"+1": -3.12, "0": 0.43}, "formation_energy_with_fermi_level_in_mid_gap_eV": -1.04, "growth_for_these_energies": {"favours_the_defect": "most", "chemical_potentials_from_elements_at_0_K_eV": {"Al": -3.59, "Zn": 0.0}, "in_equilibrium_with": ["the phases into which the crystal would decompose, in its place", "elemental Zn", "solid ZnO from the Materials Project", "solid ZnAl₂O₄ from the Materials Project"]}, "unpaired_electrons": {"+1": 0, "0": 1}, "capture_of_a_carrier": {"charge_before": 0, "captures": "hole", "zero_phonon_line_eV": 3.54, "relaxation_energy_eV": 0.76, "mean_phonon_energy_meV": 69, "huang_rhys_factor": 11.1, "classical_barrier_to_nonradiative_capture_eV": 2.54, "emission_peak_if_radiative_eV": 2.78, "emission_width_at_300_K_eV": 0.58}}, "ground_state": {"method": "r²SCAN", "program": "our DFT code", "energy_above_hull_meV_per_atom": 13, "magnetic_order": "none"}, "notes_on_the_results": {"notes": ["Aligned by the mean electrostatic potential, HSE06's valence-band top lies 0.85 eV below r²SCAN's, and its conduction-band bottom 0.54 eV above r²SCAN's, whose gap is 2.76 eV with the supercell's settings. Unless it is said below, a deep level stays put while those edges move, so its depth changes by that edge's shift.", "At the level (+1/0) the electron is localised on a single Ti (one with 6 O neighbours). Its energy is taken from the orbital that it fills, in the distorted cell with that orbital empty, since r²SCAN would spread it out, and moves with the conduction-band bottom from r²SCAN to HSE06. It isn't known whether the defect can turn negative, since no starting structure put a second electron into the first one's distortion.", "At a charge of +1, it has 6 O at 1.91 to 1.95 Å, where Zn had 6 O at 2.06 to 2.15 Å. At a charge of 0 the defect has the localised electron. 62% of its orbital is on one Ti, with 22% on another Ti nearby. The first Ti's 6 bonds to O, of 1.90 to 2.04 Å, lengthen by between 0.02 and 0.08 Å.", "These energies put the crystal 13 meV per atom above its competing phases of other formulas, which is within the functional's error, so it is taken as level with them, which narrows the chemical potentials' range or fixes them.", "At a charge of 0 the defect can capture a hole from the valence-band top, which frees 3.54 eV. The atoms then move, by 1.5 amu^½ Å in mass-weighted distance, and give 0.76 eV to phonons, so the emission peaks at 2.78 eV. Of that relaxation, 0.28 eV is the correction for the cell's size, mostly for the ions' polarisation beyond it. The motion and its forces are only those within the cell. By the forces that set off that motion, the phonons' mean energy is 69 meV, and so the Huang–Rhys factor is 11. That makes the band 0.54 eV wide at half its height in the cold, and 0.58 eV at 300 K. The two states' parabolas cross 2.5 eV up, which is the classical barrier to capture without light. Any error in HSE06's gap passes into these energies. Stiff modes rule the phonons' mean energy, so the Huang–Rhys factor is a lower bound. The hole is taken from its band's edge, though by this method it first traps itself in this crystal, by 0.47 eV, which would lower the zero-phonon line by as much. In our tests in GaN, this method's emission peaks were 0.15 to 0.9 eV too low.", "At a charge of −1 the extra electrons spread widely from each of the search's usual starting structures that settled in PBEsol, whose conduction band lies too low. So four distorted starting structures were relaxed again at a k-point where that band lies 0.16 eV higher. None gave a settled structure with those electrons localised in the gap. A DX centre isn't ruled out.", "By this method an electron also traps itself in the perfect crystal, by 0.32 eV, so no more than the rest of its depth binds it to the defect.", "O₂ is taken as no richer than at 1000 K and 1 bar, and all else is at 0 K. With the Fermi level less than 3.12 eV above the valence-band top its energy is below zero, so it would form until it had pushed the Fermi level back."]}, "run_times": {"this_property": ["Our DFT code, r²SCAN single point (28 atoms, 36 k-points): 11 s on 4 vCPUs (AMD EPYC 9R45).", "Our DFT code, HSE06 single point with band energies (28 atoms, 32 k-points, bands at 3 k-points): 2.1 min on 16 vCPUs (AMD EPYC).", "Our DFT code, r²SCAN single point with band energies (28 atoms, 64 k-points, bands at 4 k-points): 30 s on 4 vCPUs (AMD EPYC).", "Our DFT code, r²SCAN DFPT Γ-point phonons, permittivity and Born charges with their ground state (28 atoms, 64 k-points, further k-points of its own for the field's response): 11 min on 4 vCPUs (Intel Xeon Platinum 8259CL).", "pydefect, finite-size charge corrections, 13 runs: 2 to 3 s each on 4 vCPUs (AMD EPYC), summing to 31 s.", "Its runs, timed or not, include those on the perfect crystal, and any on an element, but not those behind its hull of competing phases."]}}